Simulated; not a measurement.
{"formula": "Sr2MnO3Cl", "space_group": "P4/nmm", "property": "orbital make-up of the electronic states", "method": {"name": "r²SCAN+U (U = 1.7 eV on Mn), with Löwdin's projections of the states", "program": "our DFT code", "known_error": "In our tests on eleven compounds of Cr to Ni, VASP's U, which acts on other orbitals than our DFT code's, gave the d states 1 to 9 points more of the valence edge, in one made the lowest empty state another band's, and moved the d states' centre up by up to 0.4 eV and the anion's p down by up to 0.6 in the five where those were compared, while another choice of orbitals often changes a share by 10 to 60% of itself."}, "notes": ["Our DFT code projects the states on free atoms' orbitals, made orthogonal by Löwdin's method, and our own script averages over energy, so counts and shares are approximate.", "A shell's centre is the mean energy of the middle 80% of its filled states, over all its element's atoms, and its marks are the means around their 10% and 90% points. Its count includes its share of the bonds, so a formally empty shell has one too.", "What a shell has below the lowest energy that is counted, as in the 2s bands of N, O and F, is left out, so its count can be short.", "Energies are from the Fermi level, and states are counted down to −12 eV. A shell may have gaps between its marks, so its centre is a mean and needn't be a level. Weight in a distant band can pull a mark far out, and the centre too.", "The U lowers the filled states of the shell that it acts on and raises the empty ones, so these figures depend on its size.", "Densities of states are of both spins, and are converged to about 5%, except beside narrow peaks and in dips. Those at the Fermi level are averaged over about 0.1 eV, so beside a steep edge they take in its tail.", "The rest of the states lies in shells that aren't named, such as most elements' outer s, or in no orbital, as between the atoms. Most metals' empty p shells aren't projected on, so their neighbours' counts and shares take in part of that weight.", "The empty d shell of Sr is projected on for the shares, and not for the counts.", "The d shell of Sr is wide enough to take in part of the neighbours' states, so its weight at the Fermi level can be too high.", "The remaining notes are on the crystal's structure and ground state.", "r²SCAN+U can choose the wrong magnetic order, or give one to a crystal that really has none."], "caution": "The crystal's structure or ground state is in some doubt; see the notes after the results.", "structure": {"origin_choice": 2, "cell": {"a": 3.874, "c": 14.71}, "sites": [["Sr", "2c", 0.25, 0.25, 0.0913], ["Sr", "2c", 0.25, 0.25, 0.3415], ["Mn", "2c", 0.25, 0.25, 0.79], ["O", "2c", 0.25, 0.25, 0.9256], ["O", "4f", 0.75, 0.25, 0.2297], ["Cl", "2c", 0.25, 0.25, 0.5767]], "relaxed_in": "r²SCAN+U (U = 1.7 eV on Mn)", "starting_structure": "a measured one from the Crystallography Open Database"}, "values": {"filled_shells": {"Mn 3d": {"electrons_per_atom": 5.0, "centre_eV": -3.97, "lower_mark_eV": -5.8, "upper_mark_eV": -1.1}, "O 2p": {"electrons_per_atom": 5.2, "centre_eV": -3.03, "lower_mark_eV": -5.4, "upper_mark_eV": -1.4}, "Cl 3p": {"electrons_per_atom": 5.7, "centre_eV": -3.98, "lower_mark_eV": -5.0, "upper_mark_eV": -3.1}}, "states_at_the_fermi_level_per_eV_per_atom": 0.12, "mean_states_per_eV_per_atom_in_ranges_from_the_fermi_level": {"−1.5 to 0 eV": 0.21, "−0.3 to 0 eV": 0.27, "0 to 0.3 eV": 0.048, "0 to 1.5 eV": 0.058}, "shares_at_the_fermi_level_percent": {"O 2p": 55, "Mn 3d": 38, "Sr 4d": 2, "Cl 3p": 1, "the rest": 4}, "states_at_the_fermi_level_per_eV_per_atom_of_its_element": {"Sr 4d": 0.007, "Mn 3d": 0.32, "O 2p": 0.16, "Cl 3p": 0.008}}, "ground_state": {"method": "r²SCAN+U", "program": "our DFT code", "energy_above_hull_meV_per_atom": 3, "magnetic_order": "ferromagnetic", "kind_of_order_is_decided_in_this_method": false}, "notes_on_the_results": {"notes": ["Within 1.5 eV of the Fermi level the density of states, per eV and atom and averaged over about 0.1 eV, is highest (0.75) at the lower end of that range. Unaveraged, it is under 0.002, as in a gap or a very light band, from about −0.92 to −0.62 eV.", "The remaining notes are on the crystal's structure and ground state.", "The magnetic order is undecided, since the lowest states are too close to rank with confidence.", "The Mn ions lie on a symmetry axis and, by a rough count from the net moment, may have their d level partly filled, and no run started from a Jahn–Teller distortion that alternates from ion to ion. So r²SCAN+U could have missed a gap that needs such a distortion, or an order of the orbitals or charges.", "The electrons with a U may settle in several states, and this is the lowest that a search found in this cell.", "The crystal comes out as a metal with its U, which suits insulators: a U favours moments, and an order of charges or orbitals that would open a gap can be missed."]}, "run_times": {"this_property": ["Our DFT code, r²SCAN+U single point with density of states, 2 runs (14 atoms, 243 k-points, 1,445-point k-mesh for the density of states, spin-polarised): 42 to 53 s each on 16 vCPUs (AMD EPYC).", "Of these, the runs added for the analysis of the shells (methods run: r²SCAN+U) used 14 vCPU-minutes.", "Of these, the runs added for the analysis of the Fermi level (methods run: r²SCAN+U) used 11 vCPU-minutes.", "A calculation may also rest on runs that weren't added for it."]}}